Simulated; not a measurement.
{"formula": "AuIn5S8", "space_group": "F-43m", "property": "band gap", "method": {"name": "HSE06, without phonons or spin–orbit coupling, but for the values that name the coupling", "program": "dft"}, "notes": ["HSE06's band edges were sought on its k-mesh, at points where the ground state's bands lie at or near their edges, and where its own levels pointed to a narrower gap. So a place that symmetry doesn't fix is usually taken from those bands, and is only rough.", "The change that spin–orbit coupling makes to the gap is from HSE06 made self-consistent with it.", "In our tests on 16 gaps under 4 eV, HSE06 with the coupling was 0.2 eV narrower than measured on average, and it can be 1 eV narrower in an ionic crystal.", "Coordinates of k are in the reciprocal axes of the conventional cell.", "The remaining notes are on the crystal's structure and ground state.", "The ground state's two gaps alone don't show whether spin–orbit coupling has inverted the bands."], "structure": {"cell": {"a": 10.857}, "sites": [["Au", "4a", 0, 0, 0], ["In", "4c", 0.25, 0.25, 0.25], ["In", "16e", 0.6305, 0.6305, 0.6305], ["S", "16e", 0.3838, 0.3838, 0.3838], ["S", "16e", 0.8684, 0.8684, 0.8684]], "relaxed_in": "r²SCAN", "starting_structure": "a calculated one from the Alexandria database"}, "values": {"band_gap_eV": 0.61, "gap_type": "indirect", "valence_top_at": "near k = (0.4, 0.4, 0)", "conduction_bottom_at": "Γ", "least_direct_gap_eV": 0.71, "least_direct_gap_at": "Γ", "band_gap_with_spin_orbit_eV": 0.55, "least_direct_gap_with_spin_orbit_eV": 0.68}, "ground_state": {"method": "r²SCAN", "program": "dft", "energy_above_hull_meV_per_atom": 22, "band_gap_eV": 0.15, "band_gap_with_spin_orbit_eV": 0.09, "magnetic_order": "none"}, "notes_on_the_results": {"on_the_method": {"known_error": "In our tests on 27 semiconductors to which it gave under 1 eV, HSE06 missed the measured gap by 0.2 eV on average."}}, "run_times": {"this_property": ["HSE06 single point with band energies, 4 runs (14 atoms): from 31 s (3×3×3 k-mesh, bands at 2 k-points) to 54 s (4×4×4 k-mesh, bands at 1 k-point) on 16 vCPUs (AMD EPYC), summing to 2.9 min.", "HSE06+SOC single point with band energies, 2 runs (14 atoms, 4×4×4 k-mesh): 4.5 min (bands at 2 k-points) and 4.8 min (bands at 1 k-point) on 32 vCPUs (AMD EPYC).", "Together these used 5.7 vCPU-hours."]}}